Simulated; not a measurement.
{"material": "amorphous Nd₁O₀.₉₁N₀.₃₉ on 4H-SiC", "family": "amorphous insulators on GaN and silicon carbide", "design": {"channel": "4H-SiC", "host": "Nd", "guest": null, "share": 0.4, "nitrogen": 0.3}, "what": "one periodic stack of partly crystallised Nd₁O₀.₉₁N₀.₃₉ and 4H-SiC(0001), with two interfaces", "formula": "Nd38C120H24N18O42Si120", "method": "Quenched from the melt with the learned potential PET-MAD, and partly relaxed in r²SCAN (our DFT code) with the channel's inner planes held. The barriers use this stack's line-up, HSE06 edges for the channel, and dielectric-dependent PBE0 edges for the vibrating glass. The channel is two mirrored halves, whose backs are capped with hydrogen and face each other across a gap.", "check_against_measurements": {"summary": "Barriers for holes were compared with 18 photoemission values from three groups, mostly of simple oxides on GaN. A change of insulator within one group's values was 0.63 eV off, against 1.03 eV for predicting no change, but among the metal oxides alone it was hardly better than predicting no change. Barriers for electrons failed the same check (1.6 eV off, no better than no change), and oxynitrides, the interface's own dipole and the other properties are unchecked.", "properties": {"barrier for holes": {"bar": "missed, with an error in a change of 0.63 eV, where 0.5 was allowed and predicting no change gives 1.03", "least_change_taken_as_resolved": "0.65 eV"}}, "failed": {"barrier for electrons": "an error in a change of 1.63 eV, against a bar of 0.50 and 1.60 for predicting no change"}}, "known_limit": "Against 12 measured cases on GaN and SiC, ten of this method's conduction edges were within about 0.8 eV, as often high as low. MgO's was about 3 eV too low, and that of an oxide of Al and Ti 1.5 eV too high. So a change in the barrier for electrons between insulators was no better than predicting none. Where our DFT code holds a lanthanide's 4f shell in the core, it uses pslibrary's PAW files with an added f projector. That projector was set by agreement with VASP, so a repeat in VASP isn't wholly independent.", "caveats": ["The learned potential treated Nd as La. DFT has Nd with its 4f shell in the core, so the edges leave out any 4f levels.", "By our own rule, a cell is partly crystallised if its cations' strongest Bragg peak is over half a perfect crystal's. Glassy ones have 0.15 to 0.4 of it, and some lie between.", "The hybrid's gaps of these glasses can miss those of real films by about 2 eV either way. Silica's is 9.9 eV against a measured 8.9 (Afanas'ev and Stesmans, 2000), and MgO's barriers on GaN are 2.3 eV for holes and 0.1 for electrons, against a measured 1.2 and 2.8 (Supardan and colleagues, 2019)."], "quench_ps": 13.8, "partly_crystallised": true, "strongest_bragg_peak_of_the_cations": 0.64, "barriers_ev": {"electrons": -0.51, "holes": 0.189}, "r2scan_gap_at_one_k_point_ev": 1.614, "largest_force_left_ev_angstrom": 0.587, "structure_from_learned_potential": {"lattice_angstrom": [[9.228, 5.328, 0.0], [-9.228, 5.328, 0.0], [0.0, 0.0, 48.76]], "sites_fractional": [["Si", 0.0065, 0.4952, 0.5638], ["Si", 0.1636, 0.8279, 0.5665], ["Si", 0.9993, 0.0021, 0.5661], ["Si", 0.1701, 0.3329, 0.5617], ["Si", 0.3535, 0.6658, 0.5592], ["Si", 0.336, 0.1665, 0.5655], ["Si", 0.5002, 0.5225, 0.5581], ["Si", 0.6453, 0.8139, 0.559], ["Si", 0.4937, 0.9934, 0.5614], ["Si", 0.6692, 0.3465, 0.5638], ["Si", 0.8318, 0.6728, 0.5615], ["Si", 0.8219, 0.1584, 0.5651], ["C", 0.1748, 0.6653, 0.5519], ["C", 0.329, 0.9976, 0.5508], ["C", 0.1673, 0.1647, 0.5507], ["C", 0.3269, 0.4946, 0.5456], ["C", 0.4991, 0.8376, 0.5455], ["C", 0.4997, 0.3435, 0.5516], ["C", 0.6711, 0.6681, 0.5454], ["C", 0.8239, 0.991, 0.5519], ["C", 0.661, 0.1702, 0.5511], ["C", 0.8403, 0.5053, 0.5507], ["C", 0.0022, 0.836, 0.5509], ["C", 0.9964, 0.3252, 0.5505], ["Si", 0.1683, 0.6669, 0.5114], ["Si", 0.3314, 0.9994, 0.5114], ["Si", 0.1666, 0.1655, 0.5114], ["Si", 0.3315, 0.4985, 0.5083], ["Si", 0.4999, 0.8346, 0.5084], ["Si", 0.4995, 0.3349, 0.5111], ["Si", 0.6681, 0.6671, 0.5082], ["Si", 0.8318, 0.9983, 0.5115], ["Si", 0.6659, 0.1678, 0.5114], ["Si", 0.8349, 0.5007, 0.5111], ["Si", 0.0013, 0.8347, 0.5115], ["Si", 0.9989, 0.3315, 0.5112], ["C", 0.1667, 0.5, 0.4976], ["C", 0.3333, 0.8333, 0.4976], ["C", 0.1667, 1.0, 0.4976], ["C", 0.3333, 0.3333, 0.4976], ["C", 0.5, 0.6667, 0.4976], ["C", 0.5, 0.1667, 0.4976], ["C", 0.6667, 0.5, 0.4976], ["C", 0.8333, 0.8333, 0.4976], ["C", 0.6667, 1.0, 0.4976], ["C", 0.8333, 0.3333, 0.4976], ["C", 0.0, 0.6667, 0.4976], ["C", 0.0, 0.1667, 0.4976], ["Si", 0.1667, 0.5, 0.4588], ["Si", 0.3333, 0.8333, 0.4588], ["Si", 0.1667, 1.0, 0.4588], ["Si", 0.3333, 0.3333, 0.4588], ["Si", 0.5, 0.6667, 0.4588], ["Si", 0.5, 0.1667, 0.4588], ["Si", 0.6667, 0.5, 0.4588], ["Si", 0.8333, 0.8333, 0.4588], ["Si", 0.6667, 1.0, 0.4588], ["Si", 0.8333, 0.3333, 0.4588], ["Si", 0.0, 0.6667, 0.4588], ["Si", 0.0, 0.1667, 0.4588], ["C", 0.1667, 0.6667, 0.4458], ["C", 0.3333, 0.0, 0.4458], ["C", 0.1667, 0.1667, 0.4458], ["C", 0.3333, 0.5, 0.4458], ["C", 0.5, 0.8333, 0.4458], ["C", 0.5, 0.3333, 0.4458], ["C", 0.6667, 0.6667, 0.4458], ["C", 0.8333, 0.0, 0.4458], ["C", 0.6667, 0.1667, 0.4458], ["C", 0.8333, 0.5, 0.4458], ["C", 0.0, 0.8333, 0.4458], ["C", 0.0, 0.3333, 0.4458], ["Si", 0.1667, 0.6667, 0.4071], ["Si", 0.3333, 0.0, 0.4071], ["Si", 0.1667, 0.1667, 0.4071], ["Si", 0.3333, 0.5, 0.4071], ["Si", 0.5, 0.8333, 0.4071], ["Si", 0.5, 0.3333, 0.4071], ["Si", 0.6667, 0.6667, 0.4071], ["Si", 0.8333, 0.0, 0.4071], ["Si", 0.6667, 0.1667, 0.4071], ["Si", 0.8333, 0.5, 0.4071], ["Si", 0.0, 0.8333, 0.4071], ["Si", 0.0, 0.3333, 0.4071], ["C", 1.0, 0.5, 0.3943], ["C", 0.1667, 0.8333, 0.3943], ["C", 0.0, 0.0, 0.3943], ["C", 0.1667, 0.3333, 0.3943], ["C", 0.3333, 0.6667, 0.3943], ["C", 0.3333, 0.1667, 0.3943], ["C", 0.5, 0.5, 0.3943], ["C", 0.6667, 0.8333, 0.3943], ["C", 0.5, 1.0, 0.3943], ["C", 0.6667, 0.3333, 0.3943], ["C", 0.8333, 0.6667, 0.3943], ["C", 0.8333, 0.1667, 0.3943], ["Si", 1.0, 0.5, 0.3555], ["Si", 0.1667, 0.8333, 0.3555], ["Si", 0.0, 0.0, 0.3555], ["Si", 0.1667, 0.3333, 0.3555], ["Si", 0.3333, 0.6667, 0.3555], ["Si", 0.3333, 0.1667, 0.3555], ["Si", 0.5, 0.5, 0.3555], ["Si", 0.6667, 0.8333, 0.3555], ["Si", 0.5, 1.0, 0.3555], ["Si", 0.6667, 0.3333, 0.3555], ["Si", 0.8333, 0.6667, 0.3555], ["Si", 0.8333, 0.1667, 0.3555], ["C", 0.1667, 0.6667, 0.3425], ["C", 0.3333, 0.0, 0.3425], ["C", 0.1667, 0.1667, 0.3425], ["C", 0.3333, 0.5, 0.3425], ["C", 0.5, 0.8333, 0.3425], ["C", 0.5, 0.3333, 0.3425], ["C", 0.6667, 0.6667, 0.3425], ["C", 0.8333, 0.0, 0.3425], ["C", 0.6667, 0.1667, 0.3425], ["C", 0.8333, 0.5, 0.3425], ["C", 0.0, 0.8333, 0.3425], ["C", 0.0, 0.3333, 0.3425], ["H", 0.1667, 0.6667, 0.3206], ["H", 0.3333, 0.0, 0.3206], ["H", 0.1667, 0.1667, 0.3206], ["H", 0.3333, 0.5, 0.3206], ["H", 0.5, 0.8333, 0.3206], ["H", 0.5, 0.3333, 0.3206], ["H", 0.6667, 0.6667, 0.3206], ["H", 0.8333, 0.0, 0.3206], ["H", 0.6667, 0.1667, 0.3206], ["H", 0.8333, 0.5, 0.3206], ["H", 0.0, 0.8333, 0.3206], ["H", 0.0, 0.3333, 0.3206], ["Si", 0.9765, 0.4816, 0.9978], ["Si", 0.1643, 0.8301, 0.9972], ["Si", 0.0081, 0.0095, 0.9968], ["Si", 0.1659, 0.3376, 0.9998], ["Si", 0.3357, 0.6695, 0.9992], ["Si", 0.3427, 0.1702, 0.9973], ["Si", 0.5013, 0.5017, 0.9982], ["Si", 0.6676, 0.8344, 0.9996], ["Si", 0.5084, 0.0021, 0.9998], ["Si", 0.6678, 0.3381, 0.0043], ["Si", 0.8346, 0.6703, 0.9988], ["Si", 0.8352, 0.1696, 0.0107], ["C", 0.1589, 0.659, 0.0101], ["C", 0.3355, 0.998, 0.011], ["C", 0.1728, 0.1719, 0.0116], ["C", 0.3352, 0.5023, 0.0121], ["C", 0.5022, 0.8346, 0.0132], ["C", 0.5001, 0.3365, 0.0133], ["C", 0.6672, 0.6682, 0.0121], ["C", 0.8352, 0.0009, 0.013], ["C", 0.6674, 0.1708, 0.0147], ["C", 0.8317, 0.505, 0.0142], ["C", 0.0019, 0.838, 0.0112], ["C", 0.0016, 0.3356, 0.0148], ["Si", 0.1646, 0.6652, 0.0502], ["Si", 0.3327, 0.9988, 0.0505], ["Si", 0.1683, 0.1671, 0.0506], ["Si", 0.3342, 0.5004, 0.0511], ["Si", 0.4996, 0.8328, 0.0516], ["Si", 0.4996, 0.3343, 0.0519], ["Si", 0.6663, 0.6665, 0.0511], ["Si", 0.8341, 0.9988, 0.0524], ["Si", 0.6655, 0.1672, 0.0534], ["Si", 0.8337, 0.5019, 0.0523], ["Si", 0.0011, 0.8347, 0.0505], ["Si", 0.0018, 0.3352, 0.0531], ["C", 0.1667, 0.5, 0.0644], ["C", 0.3333, 0.8333, 0.0644], ["C", 0.1667, 1.0, 0.0644], ["C", 0.3333, 0.3333, 0.0644], ["C", 0.5, 0.6667, 0.0644], ["C", 0.5, 0.1667, 0.0644], ["C", 0.6667, 0.5, 0.0644], ["C", 0.8333, 0.8333, 0.0644], ["C", 0.6667, 1.0, 0.0644], ["C", 0.8333, 0.3333, 0.0644], ["C", 0.0, 0.6667, 0.0644], ["C", 0.0, 0.1667, 0.0644], ["Si", 0.1667, 0.5, 0.1033], ["Si", 0.3333, 0.8333, 0.1033], ["Si", 0.1667, 1.0, 0.1033], ["Si", 0.3333, 0.3333, 0.1033], ["Si", 0.5, 0.6667, 0.1033], ["Si", 0.5, 0.1667, 0.1033], ["Si", 0.6667, 0.5, 0.1033], ["Si", 0.8333, 0.8333, 0.1033], ["Si", 0.6667, 1.0, 0.1033], ["Si", 0.8333, 0.3333, 0.1033], ["Si", 0.0, 0.6667, 0.1033], ["Si", 0.0, 0.1667, 0.1033], ["C", 0.1667, 0.6667, 0.1162], ["C", 0.3333, 0.0, 0.1162], ["C", 0.1667, 0.1667, 0.1162], ["C", 0.3333, 0.5, 0.1162], ["C", 0.5, 0.8333, 0.1162], ["C", 0.5, 0.3333, 0.1162], ["C", 0.6667, 0.6667, 0.1162], ["C", 0.8333, 0.0, 0.1162], ["C", 0.6667, 0.1667, 0.1162], ["C", 0.8333, 0.5, 0.1162], ["C", 0.0, 0.8333, 0.1162], ["C", 0.0, 0.3333, 0.1162], ["Si", 0.1667, 0.6667, 0.1549], ["Si", 0.3333, 0.0, 0.1549], ["Si", 0.1667, 0.1667, 0.1549], ["Si", 0.3333, 0.5, 0.1549], ["Si", 0.5, 0.8333, 0.1549], ["Si", 0.5, 0.3333, 0.1549], ["Si", 0.6667, 0.6667, 0.1549], ["Si", 0.8333, 0.0, 0.1549], ["Si", 0.6667, 0.1667, 0.1549], ["Si", 0.8333, 0.5, 0.1549], ["Si", 0.0, 0.8333, 0.1549], ["Si", 0.0, 0.3333, 0.1549], ["C", 1.0, 0.5, 0.1677], ["C", 0.1667, 0.8333, 0.1677], ["C", 0.0, 0.0, 0.1677], ["C", 0.1667, 0.3333, 0.1677], ["C", 0.3333, 0.6667, 0.1677], ["C", 0.3333, 0.1667, 0.1677], ["C", 0.5, 0.5, 0.1677], ["C", 0.6667, 0.8333, 0.1677], ["C", 0.5, 1.0, 0.1677], ["C", 0.6667, 0.3333, 0.1677], ["C", 0.8333, 0.6667, 0.1677], ["C", 0.8333, 0.1667, 0.1677], ["Si", 1.0, 0.5, 0.2066], ["Si", 0.1667, 0.8333, 0.2066], ["Si", 0.0, 0.0, 0.2066], ["Si", 0.1667, 0.3333, 0.2066], ["Si", 0.3333, 0.6667, 0.2066], ["Si", 0.3333, 0.1667, 0.2066], ["Si", 0.5, 0.5, 0.2066], ["Si", 0.6667, 0.8333, 0.2066], ["Si", 0.5, 1.0, 0.2066], ["Si", 0.6667, 0.3333, 0.2066], ["Si", 0.8333, 0.6667, 0.2066], ["Si", 0.8333, 0.1667, 0.2066], ["C", 0.1667, 0.6667, 0.2195], ["C", 0.3333, 0.0, 0.2195], ["C", 0.1667, 0.1667, 0.2195], ["C", 0.3333, 0.5, 0.2195], ["C", 0.5, 0.8333, 0.2195], ["C", 0.5, 0.3333, 0.2195], ["C", 0.6667, 0.6667, 0.2195], ["C", 0.8333, 0.0, 0.2195], ["C", 0.6667, 0.1667, 0.2195], ["C", 0.8333, 0.5, 0.2195], ["C", 0.0, 0.8333, 0.2195], ["C", 0.0, 0.3333, 0.2195], ["H", 0.1667, 0.6667, 0.2414], ["H", 0.3333, 0.0, 0.2414], ["H", 0.1667, 0.1667, 0.2414], ["H", 0.3333, 0.5, 0.2414], ["H", 0.5, 0.8333, 0.2414], ["H", 0.5, 0.3333, 0.2414], ["H", 0.6667, 0.6667, 0.2414], ["H", 0.8333, 0.0, 0.2414], ["H", 0.6667, 0.1667, 0.2414], ["H", 0.8333, 0.5, 0.2414], ["H", 0.0, 0.8333, 0.2414], ["H", 0.0, 0.3333, 0.2414], ["Nd", 0.2664, 0.6279, 0.8756], ["O", 0.1598, 0.8224, 0.9632], ["Nd", 0.4434, 0.866, 0.8174], ["N", 0.836, 0.0506, 0.9082], ["O", 0.0163, 0.4858, 0.5974], ["O", 0.0594, 0.6592, 0.9024], ["Nd", 0.9869, 0.0554, 0.6943], ["O", 0.2696, 0.2965, 0.6522], ["O", 0.0517, 0.3054, 0.6984], ["N", 0.6705, 0.3326, 0.7706], ["O", 0.8317, 0.0511, 0.6569], ["O", 0.5105, 0.6753, 0.6636], ["N", 0.6803, 0.5997, 0.9076], ["O", 0.5564, 0.0244, 0.9678], ["O", 0.9636, 0.8057, 0.7715], ["Nd", 0.1702, 0.0031, 0.6289], ["Nd", 0.786, 0.8697, 0.7571], ["N", 0.4301, 0.6419, 0.8406], ["O", 0.1599, 0.9785, 0.6834], ["O", 0.2071, 0.3636, 0.5949], ["Nd", 0.7037, 0.6456, 0.6907], ["O", 0.5062, 0.5005, 0.9646], ["N", 0.801, 0.1432, 0.5998], ["N", 0.0038, 0.0293, 0.9623], ["O", 0.4528, 0.8465, 0.9041], ["Nd", 0.6378, 0.0591, 0.8832], ["O", 0.0871, 0.5773, 0.7371], ["Nd", 0.5305, 0.692, 0.9316], ["O", 0.3358, 0.9215, 0.7802], ["N", 0.0111, 0.0835, 0.7446], ["Nd", 0.9058, 0.342, 0.8264], ["N", 0.6286, 0.1587, 0.7023], ["Nd", 0.143, 0.7483, 0.6942], ["O", 0.6743, 0.3731, 0.5976], ["O", 0.8339, 0.6603, 0.9655], ["N", 0.0971, 0.3825, 0.8539], ["Nd", 0.9968, 0.1284, 0.8711], ["Nd", 0.2738, 0.4104, 0.8207], ["Nd", 0.9021, 0.5851, 0.6234], ["O", 0.3436, 0.2709, 0.789], ["N", 0.2046, 0.0495, 0.9092], ["Nd", 0.3811, 0.0029, 0.9357], ["O", 0.8771, 0.5787, 0.7031], ["O", 0.8261, 0.3527, 0.6457], ["N", 0.4974, 0.6658, 0.585], ["O", 0.5815, 0.8907, 0.7741], ["O", 0.5057, 0.0784, 0.8411], ["O", 0.2958, 0.5078, 0.9151], ["Nd", 0.5573, 0.09, 0.7495], ["O", 0.4865, 0.4097, 0.6977], ["N", 0.3576, 0.1758, 0.6006], ["Nd", 0.2817, 0.0494, 0.864], ["O", 0.1429, 0.3491, 0.9671], ["Nd", 0.3038, 0.4817, 0.6848], ["Nd", 0.6122, 0.1589, 0.6217], ["N", 0.9982, 0.0136, 0.6012], ["Nd", 0.8289, 0.1077, 0.951], ["Nd", 0.3179, 0.7498, 0.6228], ["O", 0.6028, 0.202, 0.9143], ["Nd", 0.1294, 0.5702, 0.9412], ["Nd", 0.8574, 0.3542, 0.6909], ["Nd", 0.2496, 0.2613, 0.9362], ["Nd", 0.9771, 0.8526, 0.9316], ["Nd", 0.9987, 0.2721, 0.6255], ["N", 0.7612, 0.4864, 0.8406], ["Nd", 0.8757, 0.5731, 0.7554], ["O", 0.3498, 0.682, 0.966], ["N", 0.1515, 0.8069, 0.602], ["Nd", 0.7738, 0.8708, 0.6215], ["O", 0.1658, 0.6078, 0.6605], ["O", 0.0342, 0.9373, 0.8546], ["O", 0.809, 0.1204, 0.8469], ["O", 0.691, 0.623, 0.7418], ["O", 0.8639, 0.7569, 0.6513], ["N", 0.3767, 0.1876, 0.9632], ["Nd", 0.4809, 0.3969, 0.7478], ["O", 0.3723, 0.1444, 0.7352], ["Nd", 0.4093, 0.1571, 0.6888], ["Nd", 0.5765, 0.9217, 0.6844], ["Nd", 0.1804, 0.0247, 0.7682], ["Nd", 0.4204, 0.3998, 0.6166], ["Nd", 0.9778, 0.6987, 0.8605], ["Nd", 0.5571, 0.2893, 0.8146], ["O", 0.7987, 0.6795, 0.5942], ["O", 0.0839, 0.4026, 0.7931], ["O", 0.3935, 0.304, 0.8507], ["Nd", 0.0778, 0.331, 0.7484], ["O", 0.4156, 0.9588, 0.6514], ["O", 0.4836, 0.9522, 0.5942], ["Nd", 0.5871, 0.5378, 0.8641], ["O", 0.2237, 0.7952, 0.8474], ["N", 0.3758, 0.8427, 0.7153], ["Nd", 0.3303, 0.7136, 0.753], ["O", 0.7524, 0.8737, 0.7092], ["Nd", 0.6826, 0.4304, 0.9393], ["N", 0.9147, 0.4228, 0.965], ["O", 0.3205, 0.4898, 0.7371], ["O", 0.683, 0.8512, 0.9665]]}, "structure_after_r2scan": {"lattice_angstrom": [[9.228, 5.328, 0.0], [-9.228, 5.328, 0.0], [0.0, 0.0, 48.76]], "sites_fractional": [["Si", 0.0058, 0.4933, 0.5639], ["Si", 0.1631, 0.8283, 0.566], ["Si", 0.9983, 0.9998, 0.5657], ["Si", 0.1678, 0.3315, 0.5615], ["Si", 0.3531, 0.6644, 0.5593], ["Si", 0.3365, 0.166, 0.5654], ["Si", 0.5012, 0.5208, 0.5585], ["Si", 0.6474, 0.8149, 0.5588], ["Si", 0.4927, 0.9916, 0.5613], ["Si", 0.6699, 0.3435, 0.5641], ["Si", 0.8328, 0.6694, 0.5619], ["Si", 0.8211, 0.1552, 0.5646], ["C", 0.1736, 0.6646, 0.5519], ["C", 0.3291, 0.9973, 0.5505], ["C", 0.1672, 0.164, 0.5508], ["C", 0.3271, 0.493, 0.546], ["C", 0.4993, 0.8359, 0.5457], ["C", 0.5007, 0.3413, 0.5517], ["C", 0.6721, 0.6672, 0.5459], ["C", 0.826, 0.991, 0.5511], ["C", 0.6606, 0.1677, 0.5508], ["C", 0.8399, 0.503, 0.5506], ["C", 0.0012, 0.8343, 0.5507], ["C", 0.9957, 0.3242, 0.5502], ["Si", 0.1688, 0.6667, 0.5114], ["Si", 0.3314, 0.9994, 0.5114], ["Si", 0.1664, 0.1651, 0.5115], ["Si", 0.3314, 0.4981, 0.5086], ["Si", 0.4999, 0.8344, 0.5085], ["Si", 0.4997, 0.3351, 0.5112], ["Si", 0.6684, 0.667, 0.5086], ["Si", 0.8318, 0.9975, 0.5113], ["Si", 0.6657, 0.1674, 0.5114], ["Si", 0.8349, 0.5003, 0.5112], ["Si", 0.001, 0.8343, 0.5116], ["Si", 0.9986, 0.331, 0.5112], ["C", 0.1667, 0.5, 0.4976], ["C", 0.3333, 0.8333, 0.4976], ["C", 0.1667, 1.0, 0.4976], ["C", 0.3333, 0.3333, 0.4976], ["C", 0.5, 0.6667, 0.4976], ["C", 0.5, 0.1667, 0.4976], ["C", 0.6667, 0.5, 0.4976], ["C", 0.8333, 0.8333, 0.4976], ["C", 0.6667, 1.0, 0.4976], ["C", 0.8333, 0.3333, 0.4976], ["C", 0.0, 0.6667, 0.4976], ["C", 0.0, 0.1667, 0.4976], ["Si", 0.1667, 0.5, 0.4588], ["Si", 0.3333, 0.8333, 0.4588], ["Si", 0.1667, 1.0, 0.4588], ["Si", 0.3333, 0.3333, 0.4588], ["Si", 0.5, 0.6667, 0.4588], ["Si", 0.5, 0.1667, 0.4588], ["Si", 0.6667, 0.5, 0.4588], ["Si", 0.8333, 0.8333, 0.4588], ["Si", 0.6667, 1.0, 0.4588], ["Si", 0.8333, 0.3333, 0.4588], ["Si", 0.0, 0.6667, 0.4588], ["Si", 0.0, 0.1667, 0.4588], ["C", 0.1667, 0.6667, 0.4458], ["C", 0.3333, 0.0, 0.4458], ["C", 0.1667, 0.1667, 0.4458], ["C", 0.3333, 0.5, 0.4458], ["C", 0.5, 0.8333, 0.4458], ["C", 0.5, 0.3333, 0.4458], ["C", 0.6667, 0.6667, 0.4458], ["C", 0.8333, 0.0, 0.4458], ["C", 0.6667, 0.1667, 0.4458], ["C", 0.8333, 0.5, 0.4458], ["C", 0.0, 0.8333, 0.4458], ["C", 0.0, 0.3333, 0.4458], ["Si", 0.1667, 0.6667, 0.4071], ["Si", 0.3333, 0.0, 0.4071], ["Si", 0.1667, 0.1667, 0.4071], ["Si", 0.3333, 0.5, 0.4071], ["Si", 0.5, 0.8333, 0.4071], ["Si", 0.5, 0.3333, 0.4071], ["Si", 0.6667, 0.6667, 0.4071], ["Si", 0.8333, 0.0, 0.4071], ["Si", 0.6667, 0.1667, 0.4071], ["Si", 0.8333, 0.5, 0.4071], ["Si", 0.0, 0.8333, 0.4071], ["Si", 0.0, 0.3333, 0.4071], ["C", 1.0, 0.5, 0.3943], ["C", 0.1667, 0.8333, 0.3943], ["C", 0.0, 0.0, 0.3943], ["C", 0.1667, 0.3333, 0.3943], ["C", 0.3333, 0.6667, 0.3943], ["C", 0.3333, 0.1667, 0.3943], ["C", 0.5, 0.5, 0.3943], ["C", 0.6667, 0.8333, 0.3943], ["C", 0.5, 1.0, 0.3943], ["C", 0.6667, 0.3333, 0.3943], ["C", 0.8333, 0.6667, 0.3943], ["C", 0.8333, 0.1667, 0.3943], ["Si", 1.0, 0.5, 0.3555], ["Si", 0.1667, 0.8333, 0.3555], ["Si", 0.0, 0.0, 0.3555], ["Si", 0.1667, 0.3333, 0.3555], ["Si", 0.3333, 0.6667, 0.3555], ["Si", 0.3333, 0.1667, 0.3555], ["Si", 0.5, 0.5, 0.3555], ["Si", 0.6667, 0.8333, 0.3555], ["Si", 0.5, 1.0, 0.3555], ["Si", 0.6667, 0.3333, 0.3555], ["Si", 0.8333, 0.6667, 0.3555], ["Si", 0.8333, 0.1667, 0.3555], ["C", 0.1667, 0.6667, 0.3425], ["C", 0.3333, 0.0, 0.3425], ["C", 0.1667, 0.1667, 0.3425], ["C", 0.3333, 0.5, 0.3425], ["C", 0.5, 0.8333, 0.3425], ["C", 0.5, 0.3333, 0.3425], ["C", 0.6667, 0.6667, 0.3425], ["C", 0.8333, 0.0, 0.3425], ["C", 0.6667, 0.1667, 0.3425], ["C", 0.8333, 0.5, 0.3425], ["C", 0.0, 0.8333, 0.3425], ["C", 0.0, 0.3333, 0.3425], ["H", 0.1667, 0.6667, 0.3206], ["H", 0.3333, 0.0, 0.3206], ["H", 0.1667, 0.1667, 0.3206], ["H", 0.3333, 0.5, 0.3206], ["H", 0.5, 0.8333, 0.3206], ["H", 0.5, 0.3333, 0.3206], ["H", 0.6667, 0.6667, 0.3206], ["H", 0.8333, 0.0, 0.3206], ["H", 0.6667, 0.1667, 0.3206], ["H", 0.8333, 0.5, 0.3206], ["H", 0.0, 0.8333, 0.3206], ["H", 0.0, 0.3333, 0.3206], ["Si", 0.9771, 0.4816, 0.0021], ["Si", 0.1631, 0.8306, 0.997], ["Si", 0.0057, 0.0098, 0.9963], ["Si", 0.1645, 0.3388, 0.9998], ["Si", 0.3356, 0.6697, 0.9988], ["Si", 0.3466, 0.1742, 0.9957], ["Si", 0.5019, 0.5022, 0.9977], ["Si", 0.666, 0.8324, 0.999], ["Si", 0.5089, 0.0028, 0.9997], ["Si", 0.6965, 0.3404, 0.0007], ["Si", 0.8331, 0.666, 0.9988], ["Si", 0.837, 0.1776, 0.007], ["C", 0.1601, 0.6604, 0.0101], ["C", 0.3353, 0.9992, 0.0101], ["C", 0.1736, 0.173, 0.0106], ["C", 0.3354, 0.5025, 0.0118], ["C", 0.5014, 0.8339, 0.0127], ["C", 0.5116, 0.3382, 0.0103], ["C", 0.6677, 0.6683, 0.0119], ["C", 0.8352, 0.0041, 0.0114], ["C", 0.6668, 0.1671, 0.0153], ["C", 0.8355, 0.51, 0.0162], ["C", 0.0008, 0.8379, 0.0106], ["C", 0.0046, 0.336, 0.0162], ["Si", 0.1645, 0.665, 0.0507], ["Si", 0.3328, 0.9995, 0.0502], ["Si", 0.1688, 0.1676, 0.0503], ["Si", 0.3342, 0.5003, 0.0509], ["Si", 0.4998, 0.8325, 0.0513], ["Si", 0.5033, 0.3346, 0.0504], ["Si", 0.6664, 0.6664, 0.0509], ["Si", 0.8337, 0.0003, 0.0515], ["Si", 0.6655, 0.1665, 0.0532], ["Si", 0.8332, 0.5023, 0.0532], ["Si", 0.0006, 0.8345, 0.0503], ["Si", 0.0015, 0.334, 0.0537], ["C", 0.1667, 0.5, 0.0644], ["C", 0.3333, 0.8333, 0.0644], ["C", 0.1667, 1.0, 0.0644], ["C", 0.3333, 0.3333, 0.0644], ["C", 0.5, 0.6667, 0.0644], ["C", 0.5, 0.1667, 0.0644], ["C", 0.6667, 0.5, 0.0644], ["C", 0.8333, 0.8333, 0.0644], ["C", 0.6667, 1.0, 0.0644], ["C", 0.8333, 0.3333, 0.0644], ["C", 0.0, 0.6667, 0.0644], ["C", 0.0, 0.1667, 0.0644], ["Si", 0.1667, 0.5, 0.1033], ["Si", 0.3333, 0.8333, 0.1033], ["Si", 0.1667, 1.0, 0.1033], ["Si", 0.3333, 0.3333, 0.1033], ["Si", 0.5, 0.6667, 0.1033], ["Si", 0.5, 0.1667, 0.1033], ["Si", 0.6667, 0.5, 0.1033], ["Si", 0.8333, 0.8333, 0.1033], ["Si", 0.6667, 1.0, 0.1033], ["Si", 0.8333, 0.3333, 0.1033], ["Si", 0.0, 0.6667, 0.1033], ["Si", 0.0, 0.1667, 0.1033], ["C", 0.1667, 0.6667, 0.1162], ["C", 0.3333, 0.0, 0.1162], ["C", 0.1667, 0.1667, 0.1162], ["C", 0.3333, 0.5, 0.1162], ["C", 0.5, 0.8333, 0.1162], ["C", 0.5, 0.3333, 0.1162], ["C", 0.6667, 0.6667, 0.1162], ["C", 0.8333, 0.0, 0.1162], ["C", 0.6667, 0.1667, 0.1162], ["C", 0.8333, 0.5, 0.1162], ["C", 0.0, 0.8333, 0.1162], ["C", 0.0, 0.3333, 0.1162], ["Si", 0.1667, 0.6667, 0.1549], ["Si", 0.3333, 0.0, 0.1549], ["Si", 0.1667, 0.1667, 0.1549], ["Si", 0.3333, 0.5, 0.1549], ["Si", 0.5, 0.8333, 0.1549], ["Si", 0.5, 0.3333, 0.1549], ["Si", 0.6667, 0.6667, 0.1549], ["Si", 0.8333, 0.0, 0.1549], ["Si", 0.6667, 0.1667, 0.1549], ["Si", 0.8333, 0.5, 0.1549], ["Si", 0.0, 0.8333, 0.1549], ["Si", 0.0, 0.3333, 0.1549], ["C", 1.0, 0.5, 0.1677], ["C", 0.1667, 0.8333, 0.1677], ["C", 0.0, 0.0, 0.1677], ["C", 0.1667, 0.3333, 0.1677], ["C", 0.3333, 0.6667, 0.1677], ["C", 0.3333, 0.1667, 0.1677], ["C", 0.5, 0.5, 0.1677], ["C", 0.6667, 0.8333, 0.1677], ["C", 0.5, 1.0, 0.1677], ["C", 0.6667, 0.3333, 0.1677], ["C", 0.8333, 0.6667, 0.1677], ["C", 0.8333, 0.1667, 0.1677], ["Si", 1.0, 0.5, 0.2066], ["Si", 0.1667, 0.8333, 0.2066], ["Si", 0.0, 0.0, 0.2066], ["Si", 0.1667, 0.3333, 0.2066], ["Si", 0.3333, 0.6667, 0.2066], ["Si", 0.3333, 0.1667, 0.2066], ["Si", 0.5, 0.5, 0.2066], ["Si", 0.6667, 0.8333, 0.2066], ["Si", 0.5, 1.0, 0.2066], ["Si", 0.6667, 0.3333, 0.2066], ["Si", 0.8333, 0.6667, 0.2066], ["Si", 0.8333, 0.1667, 0.2066], ["C", 0.1667, 0.6667, 0.2195], ["C", 0.3333, 0.0, 0.2195], ["C", 0.1667, 0.1667, 0.2195], ["C", 0.3333, 0.5, 0.2195], ["C", 0.5, 0.8333, 0.2195], ["C", 0.5, 0.3333, 0.2195], ["C", 0.6667, 0.6667, 0.2195], ["C", 0.8333, 0.0, 0.2195], ["C", 0.6667, 0.1667, 0.2195], ["C", 0.8333, 0.5, 0.2195], ["C", 0.0, 0.8333, 0.2195], ["C", 0.0, 0.3333, 0.2195], ["H", 0.1667, 0.6667, 0.2414], ["H", 0.3333, 0.0, 0.2414], ["H", 0.1667, 0.1667, 0.2414], ["H", 0.3333, 0.5, 0.2414], ["H", 0.5, 0.8333, 0.2414], ["H", 0.5, 0.3333, 0.2414], ["H", 0.6667, 0.6667, 0.2414], ["H", 0.8333, 0.0, 0.2414], ["H", 0.6667, 0.1667, 0.2414], ["H", 0.8333, 0.5, 0.2414], ["H", 0.0, 0.8333, 0.2414], ["H", 0.0, 0.3333, 0.2414], ["Nd", 0.2258, 0.5828, 0.876], ["O", 0.1514, 0.8157, 0.9628], ["Nd", 0.3829, 0.8181, 0.8201], ["N", 0.7942, 0.0281, 0.9061], ["O", 0.0165, 0.4811, 0.5972], ["O", 0.0367, 0.6145, 0.904], ["Nd", 0.9804, 0.0318, 0.6932], ["O", 0.2328, 0.2705, 0.6503], ["O", 0.0436, 0.2804, 0.6983], ["N", 0.6517, 0.2972, 0.7723], ["O", 0.8346, 0.0294, 0.656], ["O", 0.492, 0.6294, 0.667], ["N", 0.6365, 0.5733, 0.9069], ["O", 0.5509, 0.0229, 0.9672], ["O", 0.9578, 0.7707, 0.7673], ["Nd", 0.168, 0.0061, 0.6277], ["Nd", 0.7784, 0.8332, 0.7532], ["N", 0.3922, 0.6016, 0.8403], ["O", 0.1526, 0.9569, 0.6812], ["O", 0.1974, 0.3588, 0.595], ["Nd", 0.6878, 0.6085, 0.6906], ["O", 0.5002, 0.5063, 0.964], ["N", 0.796, 0.1313, 0.5989], ["N", 0.9985, 0.0252, 0.9613], ["O", 0.4274, 0.8382, 0.9038], ["Nd", 0.6057, 0.0461, 0.8826], ["O", 0.0656, 0.5276, 0.7379], ["Nd", 0.5065, 0.6824, 0.9311], ["O", 0.316, 0.8704, 0.7789], ["N", 0.0083, 0.0552, 0.7432], ["Nd", 0.8897, 0.322, 0.8273], ["N", 0.633, 0.1214, 0.7057], ["Nd", 0.1128, 0.7232, 0.6937], ["O", 0.678, 0.3655, 0.5979], ["O", 0.8281, 0.6392, 0.9656], ["N", 0.0708, 0.3434, 0.8556], ["Nd", 0.9464, 0.0878, 0.8692], ["Nd", 0.2434, 0.3703, 0.8218], ["Nd", 0.9056, 0.5708, 0.6247], ["O", 0.328, 0.239, 0.7889], ["N", 0.1825, 0.0221, 0.9102], ["Nd", 0.3689, 0.9946, 0.936], ["O", 0.8616, 0.5422, 0.7038], ["O", 0.8235, 0.3311, 0.6469], ["N", 0.4974, 0.6633, 0.5852], ["O", 0.5746, 0.8537, 0.7644], ["O", 0.459, 0.0376, 0.8411], ["O", 0.263, 0.4985, 0.9174], ["Nd", 0.5508, 0.0584, 0.7514], ["O", 0.4696, 0.3566, 0.697], ["N", 0.3548, 0.1755, 0.6008], ["Nd", 0.2452, 0.0186, 0.8648], ["O", 0.1277, 0.3488, 0.9673], ["Nd", 0.3011, 0.4309, 0.6875], ["Nd", 0.6176, 0.1533, 0.621], ["N", 0.994, 0.0085, 0.6012], ["Nd", 0.7961, 0.0781, 0.9496], ["Nd", 0.3087, 0.757, 0.6221], ["O", 0.569, 0.1874, 0.9128], ["Nd", 0.1146, 0.5493, 0.9435], ["Nd", 0.8498, 0.3228, 0.6921], ["Nd", 0.211, 0.2265, 0.937], ["Nd", 0.9703, 0.8371, 0.9344], ["Nd", 0.989, 0.2495, 0.6256], ["N", 0.7366, 0.458, 0.8418], ["Nd", 0.8588, 0.5351, 0.7543], ["O", 0.3371, 0.6796, 0.9653], ["N", 0.151, 0.8115, 0.6014], ["Nd", 0.7758, 0.8499, 0.6218], ["O", 0.1204, 0.63, 0.6538], ["O", 0.0016, 0.905, 0.8559], ["O", 0.7716, 0.0977, 0.845], ["O", 0.6732, 0.5827, 0.7409], ["O", 0.8372, 0.7196, 0.6525], ["N", 0.3707, 0.1901, 0.9611], ["Nd", 0.4692, 0.3539, 0.748], ["O", 0.3636, 0.1031, 0.7363], ["Nd", 0.4073, 0.105, 0.6906], ["Nd", 0.5673, 0.8881, 0.6852], ["Nd", 0.1698, 0.9937, 0.7669], ["Nd", 0.3983, 0.3911, 0.6173], ["Nd", 0.9433, 0.6648, 0.8641], ["Nd", 0.5334, 0.257, 0.8161], ["O", 0.8046, 0.6729, 0.5948], ["O", 0.0547, 0.3529, 0.794], ["O", 0.363, 0.2685, 0.8504], ["Nd", 0.0732, 0.3032, 0.7487], ["O", 0.442, 0.9589, 0.652], ["O", 0.4783, 0.9503, 0.594], ["Nd", 0.553, 0.5032, 0.8632], ["O", 0.1783, 0.7473, 0.848], ["N", 0.3513, 0.806, 0.7107], ["Nd", 0.3211, 0.687, 0.7494], ["O", 0.7505, 0.8389, 0.7065], ["Nd", 0.632, 0.4125, 0.9391], ["N", 0.846, 0.3647, 0.9738], ["O", 0.312, 0.4524, 0.7375], ["O", 0.6704, 0.8375, 0.9652]]}, "definitions": "The barrier for holes is the channel's valence edge less the insulator's, and that for electrons is the insulator's conduction edge less the channel's. By our own rule, the glass's valence edge passes over one filled level for every 20 anions, which in oxides usually puts it 0.2 to 0.7 eV under the highest, and with nitrogen can put it further. Its conduction edge passes over up to as many empty levels that are spread over fewer than ten atoms.", "run_times": ["r²SCAN and HSE06 on the channel's crystal in our DFT code (8 atoms): 8 s on 16 vCPUs (Intel Xeon).", "melt, quench and vibrations of the glass with PET-MAD, 6 runs (92 atoms): 1,351 to 1,465 s each on 4 vCPUs (AMD EPYC).", "r²SCAN relaxation of the glass in our DFT code, 6 runs (92 atoms): 174 to 1,582 s each on 16 vCPUs (AMD EPYC, Intel Xeon).", "levels of the glass in our DFT code, once with HSE06 and twice with dielectric-dependent PBE0, 6 runs (92 atoms): 245 to 805 s each on 16 vCPUs (AMD EPYC, Intel Xeon).", "melt and quench of the insulator on the channel with PET-MAD, 10 runs (266 atoms): 757 to 1,638 s each on 16 vCPUs (AMD EPYC, Intel Xeon).", "r²SCAN relaxation of the stack in our DFT code, 10 runs (362 atoms): 244 to 1,199 s each on 16 vCPUs (AMD EPYC, Intel Xeon)."]}